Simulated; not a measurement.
{"formula": "Tb(SeO3)Cl", "space_group": "Pnma", "property": "infrared spectrum", "method": {"name": "r²SCAN, from the harmonic vibrations at Γ and the Born charges", "program": "our DFT code", "known_error": "In our tests of r²SCAN on 200 measured infrared and Raman lines of 41 crystals, half of the frequencies were within 1.6% and nine in ten within 7%, soft ones worst, but no intensity was compared with a measurement; none of those tests used our PAW files with 4f in the core."}, "notes": ["By symmetry, the optical modes are 11Ag + 7B1g + 11B2g + 7B3g, seen in Raman spectra alone; 10B1u + 6B2u + 10B3u, seen in infrared spectra alone; and 7Au, seen in neither.", "Only a few kinds of bond are examined in naming a mode's motion, so it may also stretch others.", "The lines are at their harmonic, transverse frequencies. Stability away from Γ wasn't calculated. Intensities are areas, averaged over directions and for a mole of the formula as it's written. A relative one has the largest as 100, and is null where symmetry forbids the line. Brackets give the direction of the field that is absorbed. Only the main shares of the kinetic energy are given.", "The remaining notes are on the crystal's structure and ground state.", "Tb is calculated as trivalent, with its 4f electrons held in the core, so their moment and levels are left out. Its PAW file is pslibrary's, regenerated with an added f projector that was set by agreement with VASP.", "Tb's filled 4f level can really lie above the anions' bands, and narrow the gap greatly.", "The gap in r²SCAN is usually too narrow, unless a real 4f level lies inside it."], "values": {"infrared_active_lines": 26, "strongest_line_cm-1": 652, "its_intensity_km_per_mol": 1027, "total_intensity_km_per_mol": 3560, "highest_polar_longitudinal_frequency_cm-1": 908, "lines": [{"frequency_cm-1": 40, "symmetry": "Au", "relative_intensity": null, "raman_active": false, "kinetic_energy": "Tb 46%, Se 36%"}, {"frequency_cm-1": 58, "symmetry": "B2g", "relative_intensity": null, "raman_active": true, "kinetic_energy": "Tb 43%, Se 25%, Cl 18%"}, {"frequency_cm-1": 62, "symmetry": "Ag", "relative_intensity": null, "raman_active": true, "kinetic_energy": "Se 48%, O 23%, Tb 21%", "motion": "shifts SeO₃ groups"}, {"frequency_cm-1": 65, "symmetry": "B1u (∥ c)", "relative_intensity": 0, "raman_active": false, "kinetic_energy": "Tb 51%, Se 22%, O 16%"}, {"frequency_cm-1": 67, "symmetry": "B2u (∥ b)", "relative_intensity": 0, "raman_active": false, "kinetic_energy": "O 51%, Cl 46%"}, {"frequency_cm-1": 70, "symmetry": "Au", "relative_intensity": null, "raman_active": false, "kinetic_energy": "Cl 85%"}, {"frequency_cm-1": 71, "symmetry": "B3g", "relative_intensity": null, "raman_active": true, "kinetic_energy": "Cl 84%"}, {"frequency_cm-1": 79, "symmetry": "B1g", "relative_intensity": null, "raman_active": true, "kinetic_energy": "Cl 88%"}, {"frequency_cm-1": 81, "symmetry": "B3u (∥ a)", "relative_intensity": 3, "raman_active": false, "kinetic_energy": "Se 39%, Tb 26%, Cl 22%"}, {"frequency_cm-1": 85, "symmetry": "Ag", "relative_intensity": null, "raman_active": true, "kinetic_energy": "Tb 73%"}, {"frequency_cm-1": 93, "symmetry": "B3g", "relative_intensity": null, "raman_active": true, "kinetic_energy": "Se 34%, O 33%, Tb 30%"}, {"frequency_cm-1": 97, "symmetry": "B1g", "relative_intensity": null, "raman_active": true, "kinetic_energy": "Se 45%, Tb 27%, O 19%"}, {"frequency_cm-1": 97, "symmetry": "B2u (∥ b)", "relative_intensity": 5, "raman_active": false, "kinetic_energy": "O 49%, Cl 39%"}, {"frequency_cm-1": 103, "symmetry": "Ag", "relative_intensity": null, "raman_active": true, "kinetic_energy": "Cl 73%"}, {"frequency_cm-1": 106, "symmetry": "B2g", "relative_intensity": null, "raman_active": true, "kinetic_energy": "O 36%, Tb 29%, Se 27%"}, {"frequency_cm-1": 106, "symmetry": "B3u (∥ a)", "relative_intensity": 0, "raman_active": false, "kinetic_energy": "Cl 66%, Se 21%"}, {"frequency_cm-1": 107, "symmetry": "B1u (∥ c)", "relative_intensity": 0, "raman_active": false, "kinetic_energy": "O 43%, Se 33%, Tb 20%"}, {"frequency_cm-1": 109, "symmetry": "B2g", "relative_intensity": null, "raman_active": true, "kinetic_energy": "Tb 59%, Se 18%"}, {"frequency_cm-1": 119, "symmetry": "B3g", "relative_intensity": null, "raman_active": true, "kinetic_energy": "O 74%", "motion": "turns SeO₃ groups"}, {"frequency_cm-1": 132, "symmetry": "B1g", "relative_intensity": null, "raman_active": true, "kinetic_energy": "O 92%", "motion": "turns SeO₃ groups"}, {"frequency_cm-1": 139, "symmetry": "B1u (∥ c)", "relative_intensity": 1, "raman_active": false, "kinetic_energy": "Cl 80%"}, {"frequency_cm-1": 142, "symmetry": "Au", "relative_intensity": null, "raman_active": false, "kinetic_energy": "O 40%, Tb 28%, Se 28%"}, {"frequency_cm-1": 143, "symmetry": "B2g", "relative_intensity": null, "raman_active": true, "kinetic_energy": "Cl 63%, Tb 20%"}, {"frequency_cm-1": 149, "symmetry": "Ag", "relative_intensity": null, "raman_active": true, "kinetic_energy": "Tb 80%"}, {"frequency_cm-1": 154, "symmetry": "B3u (∥ a)", "relative_intensity": 0, "raman_active": false, "kinetic_energy": "Tb 78%"}, {"frequency_cm-1": 158, "symmetry": "B2u (∥ b)", "relative_intensity": 5, "raman_active": false, "kinetic_energy": "Se 40%, Tb 37%, O 21%"}, {"frequency_cm-1": 178, "symmetry": "B2g", "relative_intensity": null, "raman_active": true, "kinetic_energy": "O 48%, Tb 32%, Se 20%"}, {"frequency_cm-1": 179, "symmetry": "Au", "relative_intensity": null, "raman_active": false, "kinetic_energy": "O 84%", "motion": "turns SeO₃ groups"}, {"frequency_cm-1": 185, "symmetry": "B1g", "relative_intensity": null, "raman_active": true, "kinetic_energy": "Tb 62%, O 19%, Se 19%"}, {"frequency_cm-1": 193, "symmetry": "B3g", "relative_intensity": null, "raman_active": true, "kinetic_energy": "Tb 63%, Se 20%, O 16%"}, {"frequency_cm-1": 198, "symmetry": "Ag", "relative_intensity": null, "raman_active": true, "kinetic_energy": "Se 46%, O 40%"}, {"frequency_cm-1": 203, "symmetry": "B3u (∥ a)", "relative_intensity": 10, "raman_active": false, "kinetic_energy": "Tb 34%, Se 30%, O 27%"}, {"frequency_cm-1": 211, "symmetry": "B1u (∥ c)", "relative_intensity": 12, "raman_active": false, "kinetic_energy": "O 55%, Tb 37%"}, {"frequency_cm-1": 215, "symmetry": "B1u (∥ c)", "relative_intensity": 20, "raman_active": false, "kinetic_energy": "Tb 34%, Cl 28%, Se 24%"}, {"frequency_cm-1": 226, "symmetry": "B3u (∥ a)", "relative_intensity": 0, "raman_active": false, "kinetic_energy": "Cl 61%, O 21%, Se 16%"}, {"frequency_cm-1": 229, "symmetry": "Ag", "relative_intensity": null, "raman_active": true, "kinetic_energy": "O 37%, Cl 26%, Se 23%"}, {"frequency_cm-1": 232, "symmetry": "Ag", "relative_intensity": null, "raman_active": true, "kinetic_energy": "Cl 58%, O 41%"}, {"frequency_cm-1": 232, "symmetry": "B2g", "relative_intensity": null, "raman_active": true, "kinetic_energy": "Se 46%, O 39%", "motion": "shifts SeO₃ groups"}, {"frequency_cm-1": 238, "symmetry": "B3u (∥ a)", "relative_intensity": 8, "raman_active": false, "kinetic_energy": "O 69%, Cl 26%"}, {"frequency_cm-1": 246, "symmetry": "B2g", "relative_intensity": null, "raman_active": true, "kinetic_energy": "Cl 94%"}, {"frequency_cm-1": 252, "symmetry": "B1u (∥ c)", "relative_intensity": 0, "raman_active": false, "kinetic_energy": "Cl 63%, Se 22%"}, {"frequency_cm-1": 285, "symmetry": "Au", "relative_intensity": null, "raman_active": false, "kinetic_energy": "O 78%", "motion": "stretches Tb–O"}, {"frequency_cm-1": 296, "symmetry": "B3g", "relative_intensity": null, "raman_active": true, "kinetic_energy": "O 91%", "motion": "stretches Tb–O"}, {"frequency_cm-1": 300, "symmetry": "B1g", "relative_intensity": null, "raman_active": true, "kinetic_energy": "O 91%", "motion": "stretches Tb–O"}, {"frequency_cm-1": 303, "symmetry": "B2u (∥ b)", "relative_intensity": 12, "raman_active": false, "kinetic_energy": "O 88%", "motion": "turns SeO₃ groups"}, {"frequency_cm-1": 332, "symmetry": "Au", "relative_intensity": null, "raman_active": false, "kinetic_energy": "O 95%", "motion": "bends SeO₃ groups"}, {"frequency_cm-1": 340, "symmetry": "B2u (∥ b)", "relative_intensity": 6, "raman_active": false, "kinetic_energy": "O 92%", "motion": "bends SeO₃ groups"}, {"frequency_cm-1": 346, "symmetry": "B1g", "relative_intensity": null, "raman_active": true, "kinetic_energy": "O 90%", "motion": "bends SeO₃ groups"}, {"frequency_cm-1": 348, "symmetry": "B3g", "relative_intensity": null, "raman_active": true, "kinetic_energy": "O 91%", "motion": "bends SeO₃ groups"}, {"frequency_cm-1": 420, "symmetry": "Ag", "relative_intensity": null, "raman_active": true, "kinetic_energy": "O 74%, Se 24%", "motion": "bends SeO₃ groups"}, {"frequency_cm-1": 431, "symmetry": "B3u (∥ a)", "relative_intensity": 15, "raman_active": false, "kinetic_energy": "O 71%, Se 26%", "motion": "bends SeO₃ groups"}, {"frequency_cm-1": 436, "symmetry": "B1u (∥ c)", "relative_intensity": 1, "raman_active": false, "kinetic_energy": "O 80%, Se 18%", "motion": "bends SeO₃ groups"}, {"frequency_cm-1": 439, "symmetry": "B2g", "relative_intensity": null, "raman_active": true, "kinetic_energy": "O 82%, Se 16%", "motion": "bends SeO₃ groups"}, {"frequency_cm-1": 494, "symmetry": "Ag", "relative_intensity": null, "raman_active": true, "kinetic_energy": "O 86%", "motion": "bends SeO₃ groups"}, {"frequency_cm-1": 513, "symmetry": "B2g", "relative_intensity": null, "raman_active": true, "kinetic_energy": "O 84%, Se 16%", "motion": "bends SeO₃ groups"}, {"frequency_cm-1": 514, "symmetry": "B3u (∥ a)", "relative_intensity": 20, "raman_active": false, "kinetic_energy": "O 83%, Se 16%", "motion": "bends SeO₃ groups"}, {"frequency_cm-1": 527, "symmetry": "B1u (∥ c)", "relative_intensity": 6, "raman_active": false, "kinetic_energy": "O 83%, Se 16%", "motion": "bends SeO₃ groups"}, {"frequency_cm-1": 652, "symmetry": "B2u (∥ b)", "relative_intensity": 100, "raman_active": false, "kinetic_energy": "O 84%, Se 16%", "motion": "stretches Se–O antisymmetrically"}, {"frequency_cm-1": 652, "symmetry": "Au", "relative_intensity": null, "raman_active": false, "kinetic_energy": "O 84%, Se 16%", "motion": "stretches Se–O antisymmetrically"}, {"frequency_cm-1": 701, "symmetry": "B3g", "relative_intensity": null, "raman_active": true, "kinetic_energy": "O 87%", "motion": "stretches Se–O antisymmetrically"}, {"frequency_cm-1": 704, "symmetry": "B1g", "relative_intensity": null, "raman_active": true, "kinetic_energy": "O 87%", "motion": "stretches Se–O antisymmetrically"}, {"frequency_cm-1": 731, "symmetry": "B1u (∥ c)", "relative_intensity": 76, "raman_active": false, "kinetic_energy": "O 86%", "motion": "stretches Se–O antisymmetrically"}, {"frequency_cm-1": 761, "symmetry": "Ag", "relative_intensity": null, "raman_active": true, "kinetic_energy": "O 86%", "motion": "stretches Se–O antisymmetrically"}, {"frequency_cm-1": 781, "symmetry": "B3u (∥ a)", "relative_intensity": 16, "raman_active": false, "kinetic_energy": "O 88%", "motion": "stretches Se–O antisymmetrically"}, {"frequency_cm-1": 830, "symmetry": "B2g", "relative_intensity": null, "raman_active": true, "kinetic_energy": "O 88%", "motion": "stretches Se–O"}, {"frequency_cm-1": 859, "symmetry": "B3u (∥ a)", "relative_intensity": 1, "raman_active": false, "kinetic_energy": "O 91%", "motion": "stretches Se–O symmetrically"}, {"frequency_cm-1": 870, "symmetry": "B1u (∥ c)", "relative_intensity": 28, "raman_active": false, "kinetic_energy": "O 91%", "motion": "stretches Se–O symmetrically"}, {"frequency_cm-1": 873, "symmetry": "Ag", "relative_intensity": null, "raman_active": true, "kinetic_energy": "O 92%", "motion": "stretches Se–O symmetrically"}, {"frequency_cm-1": 876, "symmetry": "B2g", "relative_intensity": null, "raman_active": true, "kinetic_energy": "O 89%", "motion": "stretches Se–O"}]}, "structure": {"cell": {"a": 7.308, "b": 6.977, "c": 8.832}, "sites": [["Tb", "4c", 0.1046, 0.25, 0.0385], ["Se", "4c", 0.2117, 0.25, 0.6319], ["Cl", "4c", 0.4376, 0.25, 0.1841], ["O", "4c", 0.2507, 0.25, 0.8185], ["O", "8d", 0.1413, 0.5736, 0.069]], "relaxed_in": "r²SCAN", "starting_structure": "a calculated one from the Materials Project"}, "ground_state": {"method": "r²SCAN", "program": "our DFT code", "energy_above_hull_meV_per_atom": 0, "magnetic_order_without_4f_moments": "none"}, "notes_on_the_results": {"notes": ["The Born charges, as means over directions and each element's atoms, are 4.13 for Tb, 2.88 for Se, −1.28 for Cl and −1.91 for O. A line's dipole needn't follow from the mean Born charges, since their principal values run from 1.91 to 3.74 for Se, from −2.13 to −0.78 for Cl and from −3.80 to −0.80 for O."]}, "run_times": {"this_property": ["Our DFT code, r²SCAN DFPT Γ-point phonons, permittivity and Born charges with their ground state (24 atoms, 24 k-points, 96-point k-mesh for the field's response in a reduced basis): 13 min on 16 vCPUs (AMD EPYC)."]}}